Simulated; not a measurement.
{"property": "migration barrier of a dopant or an impurity", "host": "HfO2", "host_structure": "polar orthorhombic", "guest": "S", "defect": "interstitial S", "charge": -2, "unpaired_electrons": 0, "choice_of_charge": "A rough first look in r²SCAN tried the charges +2, 0 and −2. This one was taken as the lowest of those over part of the gap. It needn't be the stable one at a given Fermi level.", "definition": "The highest point of the lowest path that was found on which the guest can travel without end in at least one direction, counted from the defect's lowest form (a form is a relaxed local minimum), at a fixed charge and spin. As for diffusion in equilibrium, the path needn't pass through that form, though a guest that starts there has to get out of it first. The guest may take a host atom's site while that atom stays beside it (within 3.3 Å for the lowest form, unless the path has a lower one, and about 4.7 Å on the way, or 0.3 Å more in the larger cell). It leaves out the energy to form the defect, and any trapping at others.", "method": "Plane-wave PAW DFT in our DFT code, on the host's r²SCAN lattice, with the supercell fixed and all atoms free. Forms were relaxed from many starts and joined by climbing-image elastic bands, in r²SCAN at 420 eV, in 96 sites with one mean-value k-point. The search then went on from its low forms and hops in 288 sites with the Γ point. In all it took 183 relaxations and 131 bands in r²SCAN. r²SCAN's barrier is from single points on the deciding structures, at 520 eV with one mean-value k-point. HSE06's adds to each of those the change from r²SCAN to HSE06 in the 96-site cell, where both relaxed the forms and the bands. HSE06 had no search of its own. The barrier has no spin polarisation. Single points at 420 eV, with the searches' k-points, then tested the lowest form and the highest saddle against r²SCAN's triplet and, if that lay under 2.5 eV above, against a start with opposite spins. Warnings about magnetism can come from those. A charged cell has a uniform background, and no correction, which would nearly cancel in a barrier. There is no zero-point, thermal, spin–orbit or added dispersion term.", "known_errors": "Against measured barriers of interstitials, r²SCAN missed 13 in covalent semiconductors, mostly silicon, by 0.11 eV on average (at worst 0.75 too low); 5 of H, Li and He in TiO₂, SnO₂ and In₂O₃ by 0.42 eV on average (at worst 1.15 too low); and 10 loosely measured ones, most in nitrides, by 0.43 eV on average (at worst 1.15 too low). HSE06 did about as well. None was of a halogen or in HfO₂, ZrO₂ or Al₂O₃, and a measured barrier can include trapping or be along a harder direction. The search can miss a lower form or path. A second one, with other random starts and twice the effort, moved 3 of 97 barriers by over 0.1 eV. VASP, on the same structures, came within 0.02 eV of 18 r²SCAN barriers of closed-shell defects in hosts with a gap, on average, and 0.11 at worst.", "migration_barrier_eV": {"r2SCAN": 1.16, "HSE06": 1.15}, "r2SCAN_barrier_is_for_travel": "along [0 0 1]", "directions": {"about": "These are r²SCAN's as relaxed, and those by extent count from form A. Directions and planes are in the conventional cell, and stand for their equivalents, which together may span more dimensions than one path does. All but the lowest had a lighter search, and so are upper bounds.", "r2SCAN_barriers_by_extent_of_travel_eV": {"along [0 0 1]": 1.16, "within the (0 1 0) plane": 1.42, "in all three dimensions": 2.47}, "if_it_never_rests_on_a_host_site": {"r2SCAN_barrier_eV": 1.04, "from_a_form_whose_r2SCAN_energy_is_eV": 0.38, "which_is": "S 0.8 Å from a site of O, with a displaced O atom 2.7 Å from it. Nearest to the guest are 4 Hf at 2.35 to 2.68 Å and at least 8 O at 2.65 to 2.84 Å."}}, "path": {"about": "Structures and energies here are r²SCAN's as relaxed, before the final single points, and energies count from form A. A letter stands for all of a form's copies by symmetry, and a hop may be taken either way. Up to five of the lowest forms are listed, with those on the path. Other atoms than those named may lie well off their sites.", "forms": {"A": {"r2SCAN_energy_eV": 0.0, "is": "S 0.5 Å from a site of O, with a displaced O atom 3.0 Å from it. Nearest to the guest are 3 Hf at 2.35 to 2.50 Å, 4 O at 2.66 to 2.86 Å and 1 Hf at 2.92 Å."}, "B": {"r2SCAN_energy_eV": 0.14, "is": "S 0.4 Å from a site of O, with a displaced O atom 3.0 Å from it. Nearest to the guest are 3 Hf at 2.35 to 2.51 Å and 5 O at 2.61 to 2.90 Å."}, "C": {"r2SCAN_energy_eV": 0.38, "is": "S 0.8 Å from a site of O, with a displaced O atom 2.7 Å from it. Nearest to the guest are 4 Hf at 2.35 to 2.68 Å and at least 8 O at 2.65 to 2.84 Å."}, "D": {"r2SCAN_energy_eV": 0.4, "is": "S 0.7 Å from a site of O, with a displaced O atom 2.5 Å from it. Nearest to the guest are 4 Hf at 2.36 to 2.70 Å and at least 8 O at 2.55 to 2.90 Å."}, "E": {"r2SCAN_energy_eV": 0.48, "is": "S on a site of O, with a displaced O atom 3.2 Å from it. Nearest to the guest are 4 Hf at 2.37 to 2.48 Å and 6 O at 2.72 to 2.92 Å."}, "F": {"r2SCAN_energy_eV": 0.71, "is": "S between the sites. Nearest to the guest are 5 Hf at 2.37 to 2.94 Å and at least 7 O at 2.58 to 2.78 Å."}, "G": {"r2SCAN_energy_eV": 0.72, "is": "S 0.7 Å from a site of O, with a displaced O atom 2.8 Å from it. Nearest to the guest are 4 Hf at 2.35 to 2.54 Å and 6 O at 2.61 to 2.90 Å."}, "H": {"r2SCAN_energy_eV": 1.01, "is": "S on a site of O, with a displaced O atom 4.2 Å from it. Nearest to the guest are 3 Hf at 2.33 to 2.40 Å, 6 O at 2.66 to 2.91 Å and 1 Hf at 2.82 Å."}}, "hops": [{"hop": 1, "between": ["H", "A"], "largest_moves": "O by 1.5 Å, O by 1.2 Å and S by 0.8 Å", "r2SCAN_energies_along_it_eV": [1.01, 1.16, 0.95, 0.42, 0.11, 0.0], "is_the_highest": true}, {"hop": 2, "between": ["G", "H"], "largest_moves": "O by 0.9 Å and S by 0.5 Å", "r2SCAN_energies_along_it_eV": [0.72, 0.9, 1.03, 1.03, 1.01]}, {"hop": 3, "between": ["F", "G"], "largest_moves": "O by 1.3 Å and S by 1.1 Å", "r2SCAN_energies_along_it_eV": [0.71, 0.87, 1.01, 0.82, 0.72]}, {"hop": 4, "between": ["F", "D"], "largest_moves": "O by 1.8 Å and S by 1.1 Å", "r2SCAN_energies_along_it_eV": [0.71, 0.77, 0.88, 0.99, 1.06, 0.74, 0.4]}, {"hop": 5, "between": ["D", "A"], "largest_moves": "O by 2.1 Å", "r2SCAN_energies_along_it_eV": [0.4, 0.51, 0.68, 0.83, 0.56, 0.13, 0.0]}], "a_sequence_of_hops_that_repeats": [1, 2, 3, 4, 5], "at_the_highest_saddle": "Nearest to the guest are 3 Hf at 2.35 to 2.46 Å and 6 O at 2.62 to 2.87 Å."}, "r2SCAN_as_relaxed_by_sites_in_the_supercell_eV": {"96": 1.1, "288": 1.16, "96, for the larger cell's form and saddle": 1.1}, "structures": {"about": "The cells are the host's r²SCAN ones. The atoms are those within 4.5 Å of the guest, in Å from it, as r²SCAN relaxed them. The saddle needn't lie beside the lowest form.", "space_group": "Pca2_1 (29)", "conventional_cell_ang": [[5.246, 0.0, 0.0], [0.0, 5.03, 0.0], [0.0, 0.0, 5.059]], "supercell_ang": [[10.493, 0.0, 10.118], [10.493, 0.0, -10.118], [0.0, 15.091, -10.118]], "lowest_form": ["S 0.00 0.00 0.00", "Hf 0.65 2.21 0.49", "Hf -2.24 -0.94 0.34", "Hf 0.43 -0.83 -2.32", "O -1.16 -2.20 -0.94", "O 2.44 0.06 -1.38", "O 1.39 -2.19 -1.13", "O -1.69 0.06 2.30", "Hf 0.15 -0.79 2.81", "O -0.94 -2.29 1.59", "O 1.77 -1.80 1.52", "O 2.53 1.35 0.75", "O 0.87 1.10 2.63", "O -2.91 0.82 -0.42", "O -1.00 2.83 -0.96", "Hf 3.13 -0.60 0.39", "Hf 0.47 -3.21 0.32", "O -1.46 0.15 -2.92", "O -0.89 2.89 1.63", "O 1.10 0.88 -3.18", "Hf -2.37 1.82 -2.23", "O 1.68 3.18 -1.01", "Hf 2.86 1.77 -2.34", "Hf -2.45 1.83 2.88", "O -0.76 -2.21 -3.50", "O 1.72 3.52 1.65", "O -3.73 -1.86 -0.96", "O -3.54 -1.90 1.58", "Hf 2.80 1.83 2.80", "O 1.87 -1.83 -3.56", "O 3.69 0.04 2.45"], "highest_saddle": ["S 0.00 0.00 0.00", "Hf 0.97 2.09 0.47", "Hf -2.05 -1.06 0.51", "Hf 0.49 -0.97 -2.21", "O -0.88 -2.32 -0.83", "O 2.04 0.72 1.57", "O 2.57 0.74 -0.66", "O 1.78 -1.97 -0.86", "O -2.76 0.73 -0.24", "O -1.42 -0.01 2.49", "O -0.77 2.79 -0.83", "O -0.76 -2.37 1.72", "O -1.31 0.06 -2.81", "Hf 0.42 -0.78 3.06", "O 1.94 -1.90 1.75", "O 1.31 0.75 -2.94", "O -0.58 2.75 1.72", "Hf 0.72 -3.21 0.47", "Hf 3.26 -0.66 0.64", "Hf -2.17 1.73 -2.05", "O 0.91 1.16 3.49", "O 1.94 3.28 -0.86", "O -3.50 -1.96 -0.77", "Hf -2.18 1.77 3.03", "O -0.62 -2.32 -3.37", "Hf 3.08 1.80 -2.21", "O 2.01 3.28 1.79", "O -3.36 -1.95 1.79", "O -0.63 2.74 -3.36", "O 2.03 -1.92 -3.37", "Hf -2.21 -3.29 -2.07"]}, "warnings_in_any_run_including_those_set_aside": {"cutoff_below_recommended": "The cutoff of 420 eV is below the recommended 500 eV.", "changed_orbitals": "An atom's p, d or f electrons moved to other orbitals or atoms between two SCF runs.", "neb_end_point": "The last end point is at least 0.039 eV higher than another geometry on the same side of the energy maximum, so the barrier from this end point is underestimated."}, "run_times": ["a first look at one charge, with several r²SCAN relaxations side by side, in our DFT code (97 atoms): 732 s on 16 vCPUs (AMD EPYC).", "a stretch of the search, which is many r²SCAN relaxations and elastic bands, in our DFT code, 6 runs (97 to 289 atoms): 2,343 to 7,188 s each on 16 vCPUs (AMD EPYC).", "r²SCAN single point, in our DFT code, 2 runs (97 atoms): 41 to 47 s each on 16 vCPUs (AMD EPYC).", "r²SCAN single point, at the higher cutoff and on the finer mesh, in our DFT code, 5 runs (289 atoms): 188 to 222 s each on 16 vCPUs (AMD EPYC).", "relaxations in r²SCAN and then in HSE06, in our DFT code, 2 runs (97 atoms): 147 to 159 s each on 16 vCPUs (AMD EPYC).", "elastic bands in r²SCAN and then in HSE06, with their ends' relaxations, in our DFT code, 3 runs (97 atoms): 543 to 777 s each on 16 vCPUs (AMD EPYC).", "HSE06 single point, in our DFT code (97 atoms): 132 s on 16 vCPUs (AMD EPYC).", "r²SCAN single points that test a closed shell against spin-polarised states, in our DFT code, 3 runs (97 to 289 atoms): 78 to 416 s each on 16 vCPUs (AMD EPYC)."]}